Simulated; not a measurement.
{"formula": "Fe2MnAl", "space_group": "P4/mmm", "property": "magnetocrystalline anisotropy and orbital moments", "method": {"name": "r²SCAN with spin–orbit coupling, in the projected form, by second variation, summed by tetrahedra, without the spins' canting", "program": "dft", "known_error": "On 20 ferromagnetic metals in our tests, given their measured structures and orders, it had the measured easy direction for 16 and the anisotropy constant within a factor of two for 10, but another order can reverse its sign. r²SCAN has no unique form for spins that can tilt. On 60 random magnets with small cells, in the DFT code but with smearing, older PAW data and coarser k-meshes, the spin–orbit part in its multicollinear form, which we trust less, differed from the projected form's by a median of 21%, and had the other sign for 6."}, "notes": ["These values belong to the calculated collinear order, which may well not be the real one, and another order would have others.", "The anisotropy is for 0 K, and includes the dipolar energy. We haven't tested the orbital moments against measurements.", "The remaining notes are on the crystal's structure and ground state.", "r²SCAN puts the magnetic metals Cr, Fe and Co too low in energy beside many of their compounds, so one that has been made can seem unstable, most of all where that element is among its competing phases.", "r²SCAN can give a metal moments that are too large, or that the real one lacks, and can choose the wrong order."], "caution": "The crystal's structure or ground state is in some doubt; see the notes after the results.", "structure": {"cell": {"a": 3.583, "c": 3.929}, "sites": [["Fe", "2e", 0, 0.5, 0.5], ["Mn", "1a", 0, 0, 0], ["Al", "1c", 0.5, 0.5, 0]], "relaxed_in": "r²SCAN", "starting_structure": "a calculated one from the Open Quantum Materials Database"}, "values": {"anisotropy_constant_MJ_per_m3": -0.47, "anisotropy_energy_meV_per_magnetic_atom": -0.049, "easy_plane_at_right_angles_to": "c", "direction_is_clear_of_the_k_point_error": true, "field_that_turns_it_out_of_the_plane_T": 0.63, "spin_magnetisation_T": 1.86, "orbital_moments_μB": {"spins along c": {"Fe": 0.047, "Mn": 0.014}, "spins along a": {"Fe": 0.049, "Mn": 0.017}}}, "measured": ["Measured on Fe2MnAl (L2_1, Fm-3m): saturation moment per atom 0.395 μB.", "Measured on AlFe2Mn (Fm-3m): saturation moment per atom 0.33 μB (spontaneous magnetisation).", "Measured on MnFe2Al (Fm-3m): saturation moment per atom 0.3425 μB (2 K, spontaneous magnetization)."], "ground_state": {"method": "r²SCAN", "program": "dft", "energy_above_hull_meV_per_atom": 37, "magnetic_order": "ferromagnetic"}, "notes_on_the_results": {"notes": ["Spin–orbit coupling is added to the collinear state by second variation. In r²SCAN the spin moments within atomic spheres are Fe 2.64, Mn 3.12, Al −0.15 μB. The magnetic atoms are taken to be those of Fe and Mn.", "The spins lie in the plane at right angles to c. Along c they cost 0.049 meV per magnetic atom more, so K = −0.47 MJ/m³, to within about 0.02 from the k-points and how they are summed.", "In meV per magnetic atom, the energy along a less that along c is made of −0.052 from spin–orbit coupling in second variation with smearing, −0.001 from removing the smearing and +0.004 from the dipolar fields between the atoms (without a sample's shape). Half the change in each element's spin–orbit energy is Fe +0.006, Mn −0.053, Al −0.003. That splits what two elements cause together equally between them, and would add up to the first part if second order were exact.", "Orbital moments are means over a site's atoms, projected on orthogonalised (Löwdin) atomic orbitals, in second variation, and positive where parallel to the atom's spin.", "As a magnet it has no easy axis, and so no magnetic hardness.", "The dipolar part is summed over the spin density of the run without spin–orbit coupling. It leaves out each atom's field on itself, taking an atom to be all the points that lie nearest to it.", "In its projected form, r²SCAN sees the spin density only along the direction that is being tested, so a tilt of the spins away from that direction has no exchange field. Symmetry lets the spins cant when they lie along some of these directions. The projected form leaves out the energy of that canting, which can exceed the whole anisotropy, and reverse its sign.", "The finest k-mesh has 6,912 points. The directions' energies are summed on it by tetrahedra, which have no smearing but converge more slowly with the k-mesh. The density, the spin and orbital moments and the elements' shares have a Gaussian smearing of 0.1 eV. The PAW data and the cutoff, of 561 eV, are the defaults of the DFT code.", "The remaining notes are on the crystal's structure and ground state.", "The crystal's relaxation moved far from the starting structure.", "Another structure of this formula, one from the Materials Project in space group F-43m, lies 23 meV per atom below the crystal."]}, "run_times": {"this_property": ["r²SCAN single point (4 atoms, 864 k-points, spin-polarised): 22 s on 4 vCPUs (Intel Xeon).", "NumPy and SciPy, dipolar sum over the spin density: 3 s on 4 vCPUs (Intel Xeon).", "r²SCAN single point with force-theorem magnetic anisotropy, continued from the converged state (4 atoms, 864 k-points, 6,912-point k-mesh for the non-self-consistent bands, spin-polarised): 2.3 min on 4 vCPUs (Intel Xeon).", "Together these used 11 vCPU-minutes."]}}